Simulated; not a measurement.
{"formula": "Ba3V2O8", "space_group": "R-3m", "property": "point defect", "of": {"defect": "La on Ba's site", "site": ["Ba", "6c", 0, 0, 0.2051]}, "method": {"name": "r²SCAN supercell at one k-point, searched from several starting structures in PBEsol, relaxed in VASP, given its energies by single points in our DFT code, corrected for its size, and set against HSE06's band edges", "program": "VASP 6.6.1 for the supercells' structures, with our DFT code for their energies, our DFT code for the band edges and the permittivity, and pydefect 0.10.1 for the correction", "known_error": "Twenty donors' levels were 0.15 eV from measured ones on average, but the seven deeper than 0.1 eV were 0.4 off and the worst 1.4; formation energies were 0.5 eV off for Schottky and Frenkel pairs, nearly all in halides, and a like calculation of neutral oxygen vacancies was 0.8 eV off. All those tests but the oxygen vacancies' had VASP's energies for the supercells, and not our DFT code's. The cells weren't relaxed again in our DFT code, which would usually change the energies only slightly. A capture's relaxation and emission peak are more sensitive to that."}, "notes": ["Charges from +1 to −1 were calculated, in a supercell of 52 atoms whose images lie 9.8 Å apart. There, at one mean-value k-point, away from Γ, VASP relaxed eleven defect structures with PBEsol, and then, with r²SCAN, the best at each charge that the defect held. A relaxation stops, often at its first step in the second functional, once it is predicted to gain under 4 meV more in the first or 8 meV in the second, and that gain is counted. One that runs out of steps may have up to 50 meV left. The size correction (after Kumagai and Oba) uses a static permittivity of 10 to 24 by axis. Of two sites it is on the one that is lowest at a charge of +1, by 0.11 eV in PBEsol. Its other charges were started only there, and on another site its levels may differ.", "Where La has a partly filled d or f shell, its levels are less sure, since r²SCAN misplaces such a shell.", "Only the nearest neighbours are listed, so longer bonds may be left out. In such a compound of V, HSE06's gap may be too wide as well as too narrow, and the levels' depths err with it. The edges' error also passes into the formation energies of charged states, and of those with a shallow or localised carrier.", "The remaining notes are on the crystal's structure and ground state.", "In our tests on thirteen oxides of pentavalent V, the gap in r²SCAN was from 13% narrower than the measured one to 30% wider, and more often wider."], "caution": "Some of these results are doubtful; see the notes after them.", "values": {"host_band_gap_eV": 5.38, "stable_charges": [1, 0], "further_charges_may_be_stable": true, "transition_levels": [{"charges": "+1/0", "above_valence_band_eV": 4.22, "below_conduction_band_eV": 1.16, "kind": "electron localised at the defect"}], "formation_energy_with_fermi_level_at_valence_band_top_eV": {"+1": -3.26, "0": 0.96}, "formation_energy_with_fermi_level_in_mid_gap_eV": -0.57, "growth_for_these_energies": {"favours_the_defect": "most", "chemical_potentials_from_elements_at_0_K_eV": {"La": -4.12, "Ba": -3.18}, "in_equilibrium_with": ["solid LaVO₃", "solid La₁₁V₄O₂₆ from the Materials Project"]}, "unpaired_electrons": {"+1": 0, "0": 1}, "capture_of_a_carrier": {"charge_before": 0, "captures": "hole", "zero_phonon_line_eV": 4.22, "relaxation_energy_eV": 1.25, "mean_phonon_energy_meV": 68, "huang_rhys_factor": 18.3, "classical_barrier_to_nonradiative_capture_eV": 1.77, "emission_peak_if_radiative_eV": 2.97, "emission_width_at_300_K_eV": 0.74}}, "structure": {"cell": {"a": 5.79, "c": 21.344}, "sites": [["Ba", "3a", 0, 0, 0], ["Ba", "6c", 0, 0, 0.2051], ["V", "6c", 0, 0, 0.4072], ["O", "6c", 0, 0, 0.3276], ["O", "18h", 0.161, 0.839, 0.5657]], "relaxed_in": "r²SCAN", "starting_structure": "a measured one from the Crystallography Open Database"}, "ground_state": {"method": "r²SCAN", "program": "our DFT code", "energy_above_hull_meV_per_atom": 0, "magnetic_order": "none"}, "notes_on_the_results": {"notes": ["Aligned by the mean electrostatic potential, HSE06's valence-band top lies 0.71 eV below r²SCAN's, and its conduction-band bottom 0.54 eV above r²SCAN's, whose gap is 4.14 eV with the supercell's settings. Unless it is said below, a deep level stays put while those edges move, so its depth changes by that edge's shift.", "The formation energies and levels are from single points in our DFT code with r²SCAN, at the same k-point, on the structures that VASP relaxed: the perfect cell's and the defect's at charges of +1, 0 and −1, and also as the trapped electron distorts it. The elements' energies are our DFT code's too, as the chemical potentials are. The structures, the spins, the orbitals that decide which states count and the relaxation that follows a capture are VASP's. So are r²SCAN's own gap and band edges above, and the energy by which the perfect crystal traps a carrier, which therefore compares only roughly with the energies here.", "At the level (+1/0) the electron is localised on a single V (one with 4 O neighbours). Its energy is taken from the orbital that it fills, in the distorted cell with that orbital empty, since r²SCAN would spread it out, and moves with the conduction-band bottom from r²SCAN to HSE06. It isn't known whether the defect can turn negative, since no starting structure put a second electron into the first one's distortion.", "At a charge of +1, it has 10 O at 2.39 to 2.88 Å, where Ba had 10 O at 2.62 to 2.95 Å. At a charge of 0 the defect has the localised electron. 77% of its orbital is on one V, with 14% in all on two O nearby. The V's 4 bonds to O, of 1.70 to 1.73 Å, lengthen by between 0.02 and 0.11 Å. Farther out, one La at 3.44 Å moves most, by 0.30 Å.", "At a charge of 0 the defect can capture a hole from the valence-band top, which frees 4.22 eV. The atoms then move, by 4.3 amu^½ Å in mass-weighted distance, and give 1.25 eV to phonons, so the emission peaks at 2.97 eV. Of that relaxation, 0.39 eV is the correction for the cell's size, mostly for the ions' polarisation beyond it. The motion and its forces are only those within the cell. By the forces that set off that motion, the phonons' mean energy is 68 meV, and so the Huang–Rhys factor is 18. That makes the band 0.69 eV wide at half its height in the cold, and 0.74 eV at 300 K. The two states' parabolas cross 1.8 eV up, which is the classical barrier to capture without light. Any error in HSE06's gap passes into these energies. Stiff modes rule the phonons' mean energy, so the Huang–Rhys factor is a lower bound. The hole is taken from its band's edge, though by this method it first traps itself in this crystal, by 0.68 eV, which would lower the zero-phonon line by as much. In our tests in GaN, this method's emission peaks were 0.15 to 0.9 eV too low.", "These further numbers aren't settled. A state at a charge of −1 isn't counted, since this method can't put a further, loosely held electron on the same footing as the trapped first one. If it is counted, then by r²SCAN's own states, at +1, 0 and −1, without the trapped one, (+1/−1) lies 0.09 eV below the conduction-band bottom. A carrier in a wide orbital is counted from its band edge there, and moves with it from r²SCAN to HSE06. The energy of so spread an electron depends on the cell. At its one k-point, the perfect crystal's lowest empty level lies 0.09 eV above the conduction-band bottom.", "By this method an electron also traps itself in the perfect crystal, by 0.72 eV, so no more than the rest of its depth binds it to the defect.", "O₂ is taken as no richer than at 1000 K and 1 bar, and all else is at 0 K. With the Fermi level less than 3.26 eV above the valence-band top its energy is below zero, so it would form until it had pushed the Fermi level back."]}, "run_times": {"this_property": ["Our DFT code, r²SCAN single point, 6 runs: from 11 s (52 atoms, 1 k-point) to 75 s (52 atoms, 1 k-point, spin-polarised) on 4 vCPUs (Intel Xeon), summing to 3.6 min.", "Our DFT code, HSE06 single point with band energies (13 atoms, 25 k-points, bands at 3 k-points): 24 s on 16 vCPUs (AMD EPYC).", "Our DFT code, r²SCAN single point with band energies, 2 runs (13 atoms, 108 k-points): 6 s (bands at 4 k-points) and 13 s (bands at 14 k-points) on 4 vCPUs.", "Our DFT code, r²SCAN DFPT Γ-point phonons, permittivity and Born charges with their ground state (13 atoms, 4×4×4 k-mesh, 4×4×4 k-mesh for the density and further k-points of its own for the field's response): 41 s on 4 vCPUs (AMD EPYC 9R45).", "pydefect, finite-size charge corrections, 18 runs: 2 to 4 s each on 4 vCPUs, summing to 40 s.", "Its runs, timed or not, include those on the perfect crystal, and any on an element, but not those behind its hull of competing phases."]}}